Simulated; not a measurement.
{"formula": "La2SnSe", "space_group": "Cmcm", "property": "optical response and colour of a metal", "method": {"name": "r²SCAN+rVV10", "program": "dft", "known_error": "In our tests on 21 metals, its reflectance near 633 nm missed the measured one by 4 percentage points in the median, but by 19 to 28 in copper, TiN and AuAl₂, and in an earlier test by 38 in VN."}, "notes": ["The spectrum is that of independent particles, without local fields or spin–orbit coupling. The free electrons' damping isn't calculated, but taken as 0.1 eV. The transitions between bands are smeared by 0.1 eV, and their lifetimes, which would smooth peaks and dips, are left out.", "A reflectance is a flat surface's at normal incidence, and the colour is that of its mirror reflection in daylight. They and ε are means over polarisations. The film is free-standing and has that mean ε, and the sunlight is AM1.5G. The sphere is far smaller than the wavelength, and a value for a range is a mean over photon energy.", "r²SCAN+rVV10 misplaces the f levels of La, so the transitions from or to them are unreliable.", "The lowest plasmon is taken as the first energy at which ε₁ rises through zero with an ε₂ under 2, or under 5 if that zero is sharp. The strongest peak of energy loss can lie far higher. Over 8 eV ε₁ often grazes zero, so the plasmon can be many eV wide, and another zero could have counted. Its energy hasn't been tested against measurement."], "structure": {"cell": {"a": 4.518, "b": 24.175, "c": 4.424}, "sites": [["La", "4c", 0, 0.0677, 0.25], ["La", "4c", 0, 0.3151, 0.25], ["Sn", "4c", 0, 0.455, 0.25], ["Se", "4c", 0, 0.191, 0.25]], "relaxed_in": "r²SCAN+rVV10", "starting_structure": "a calculated one from the Alexandria database"}, "values": {"unscreened_plasma_energy_of_free_electrons_eV": 2.64, "least_unscreened_plasma_energy_over_polarisations_eV": 2.25, "polarisation_of_plasmon_and_onset": "along c", "lowest_plasmon_eV": 11.74, "interband_onset_eV": null, "reflectance_percent": {"450 nm": 37, "550 nm": 35, "633 nm": 39, "650 nm": 39}, "permittivity_at_633_nm": {"ε1": 1.5, "ε2": 9.7}, "interband_ε2": {"0.5 eV": 40, "0.75 eV": 26, "1 eV": 23, "1.25 eV": 13, "1.5 eV": 11, "2 eV": 9.2, "3 eV": 7.2, "5 eV": 8.4}, "colour_CIELAB": {"L*": 67, "a*": 2, "b*": 0, "C*": 2}, "sunlight_absorbed_by_an_opaque_piece_percent": 55, "daylight_through_a_10_nm_film_percent": 45, "width_of_hyperbolic_range_eV": 0.0, "absorption_of_a_small_sphere_in_water_um2_per_um3": {"400 to 700 nm": 21, "700 to 1350 nm": 10}, "mean_interband_ε2_from_800_to_2500_nm": 21}, "ground_state": {"method": "r²SCAN+rVV10", "program": "dft", "energy_above_hull_meV_per_atom": 35, "magnetic_order": "none"}, "notes_on_the_results": {"notes": ["The free electrons' plasma energy is 2.64 eV (2.3 along a, 2.5 along b and 3.1 along c). The plasmon is given for light polarised along c, where the crystal conducts best. That polarisation's ε₁ first rises through zero at 1.45 eV, but with an ε₂ of 13 that is too damped to count as a plasmon. The lowest zero that is sharp, or has little loss, is the plasmon at 11.74 eV.", "Up to 8 eV, the mean ε₂ of the transitions between bands has a local peak of 9.0 at 5.5 eV. For light polarised along c, the ε₂ of the transitions between bands is already over 1 at 0.3 eV, the lowest energy that is looked at, so no onset is given. A clear window, in which it stays under 1 just above the plasmon, is looked for only where the plasmon lies under 5 eV.", "At 633 nm, by axis, ε is 2.3 + 9.6i along a, 3.5 + 7.8i along b and −1.2 + 12i along c. Depending on the polarisation, it reflects 38% along a, 32% along b and 47% along c, a contrast of 15 points.", "The absorption of a small sphere of it in water has no strong, clear peak between 0.5 and 5 eV. The sphere's plasmon needs ε₁ near −3.5 and a small ε₂.", "From 1.12 eV to 1.61 eV, ε₁ is negative for one polarisation and positive for another, and that is the widest of several such stretches. But to count as hyperbolic it has to be larger in size than ε₂ in both, and no such range is 0.05 eV wide. Within that stretch it comes nearest at 1.48 eV, where ε is 3.5 + 12i along a, −2.5 + 7.9i along b and 0.38 + 13i along c.", "The remaining notes are on the crystal's structure and ground state.", "Another structure of this formula, one from Alexandria in space group I4_1/amd, lies 23 meV per atom below the crystal."]}, "run_times": {"this_property": ["r²SCAN+rVV10 single point with independent-particle optics (8 atoms, 240 k-points, 168 bands, k·p interpolation between the k-points): 5.3 min on 4 vCPUs (Intel Xeon)."]}}